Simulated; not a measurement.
{"formula": "Rb3PuF6", "space_group": "C2", "property": "relaxed structure and formation energy", "method": {"name": "r²SCAN+U (U = 1 eV on Pu)", "program": "dft", "known_error": "On 18 oxides and halides of Np and Pu in our tests, each left out of the fit of its elements' energies, it missed measured formation enthalpies by 0.04 eV per atom on average, but, partly against estimated enthalpies, it put some halides 0.05 to 0.27 too low."}, "notes": ["A learned potential took the relaxation's first steps, and DFT finished it. No distortion of lower symmetry was looked for, except any that an order of spins or orbitals brings, so the crystal may be unstable against one.", "The values with spin–orbit coupling rest on a further run, with no atom moved and the spins started along c. All the others leave it out.", "The hull is built from a list of measured and predicted phases of these elements, in the same method. Most of those were relaxed by a learned potential and then loosely by DFT, which in a few left the potential's cell as it was.", "The energies of the metals with a U, and of O₂, F₂ and Cl₂, each have a shift that is fitted to measured formation enthalpies.", "The density takes Pu's mass number as 244.", "A label such as Rb1 counts that element's sites, in the structure's order.", "The formation energy is relative to bcc Rb, Pu's fitted energy and F₂'s fitted energy.", "The moments on plutonium are the spins alone, without the orbital moment, which opposes the spin and is usually as large or larger. The real moments on plutonium, and their order, may be quite different, or they may vanish. With five 5f electrons plutonium's real moment is about 1 μB at most, and with six it is zero, so a larger spin here doesn't mean a larger real moment.", "Plutonium has no stable isotope, so this crystal is radioactive.", "The formation energy isn't corrected for spin–orbit coupling.", "In our tests on NpO₂ and PuO₂, the gap in r²SCAN+U was 0.9 to 1.4 eV too narrow (against the measured gaps in McCleskey et al., J. Appl. Phys. 113, 013515, 2013).", "With spin–orbit coupling a gap in r²SCAN+U is usually too narrow, so it needn't be nearer the real one than the gap without.", "r²SCAN+U can choose the wrong magnetic order, or give one to a crystal that really has none."], "caution": "Some of these results are doubtful; see the notes after them.", "values": {"formation_energy_eV_per_atom": -3.412, "energy_above_hull_meV_per_atom": 37, "band_gap_eV": 2.12, "gap_is_direct": true, "least_direct_gap_eV": 2.12, "density_g_per_cm3": 4.64, "volume_Å3_per_atom": 21.97, "magnetic_order": "ferromagnetic", "kind_of_order_is_decided_in_this_method": false, "net_moment_μB_per_formula_unit": 5.0, "band_gap_with_spin_orbit_eV": 1.7, "dimensions_of_bonding": 3, "is_polar": true, "nearest_neighbours_Å": {"Pu–F": 2.28, "Rb–F": 2.72}, "neighbours": {"Rb1": "6 F (2 at 2.72, 2 at 2.75 and 2 at 2.83 Å) [RbF₆ octahedron, angles 82 to 100°]", "Rb2": "6 F at 2.80 to 2.94 Å", "Pu": "6 F (4 at 2.28 and 2 at 2.32 Å) [PuF₆ octahedron, angles 82 to 100°]", "F1": "1 Pu at 2.28 Å and 3 Rb (1 at 2.75, 1 at 2.87 and 1 at 2.88 Å)", "F2": "1 Pu at 2.28 Å and 3 Rb (1 at 2.72, 1 at 2.82 and 1 at 2.86 Å)", "F3": "1 Pu at 2.32 Å and 3 Rb (1 at 2.80, 1 at 2.83 and 1 at 2.94 Å)"}, "shortest_distances_of_other_pairs_Å": {"Rb–Pu": 3.99}, "lowest_mixture_of_other_formulas": [{"formula": "Rb2PuF5", "space_group": "Pnma", "share_of_atoms": 0.8, "formation_energy_eV_per_atom": -3.592, "structure_is_from": "Alexandria"}, {"formula": "RbF", "space_group": "Fm-3m", "share_of_atoms": 0.2, "formation_energy_eV_per_atom": -2.881, "structure_is_from": "the Materials Project"}], "energy_above_that_mixture_meV_per_atom": 37}, "structure": {"cell": {"a": 11.655, "b": 6.769, "c": 6.821, "beta": 125.26}, "sites": [["Rb", "2a", 0, 0, 0], ["Rb", "4c", 0.249, 0.9785, 0.7273], ["Pu", "2b", 0, 0.5044, 0.5], ["F", "4c", 0.0719, 0.2628, 0.3616], ["F", "4c", 0.0751, 0.7204, 0.3397], ["F", "4c", 0.2206, 0.5719, 0.8458]], "relaxed_in": "r²SCAN+U (U = 1 eV on Pu)", "before_relaxation": {"source": "a calculated one from the Alexandria database", "space_group": "C2", "cell": {"a": 11.834, "b": 6.856, "c": 6.856, "beta": 124.69}, "sites": [["Rb", "2a", 0, 0, 0], ["Rb", "4c", 0.2487, 0.9787, 0.7261], ["Pu", "2b", 0, 0.5045, 0.5], ["F", "4c", 0.0709, 0.2644, 0.362], ["F", "4c", 0.073, 0.7215, 0.3404], ["F", "4c", 0.2184, 0.5613, 0.8405]]}}, "notes_on_the_results": {"notes": ["The lowest orders that were compared lie within 1 meV per magnetic atom of each other, so in this method the crystal would order only below about 10 K, if at all, unless other pairs of spins couple more strongly.", "Another structure of this formula, one from Alexandria in space group P2_1/c, lies 5 meV per atom below the crystal. That structure has a formation energy of −3.417 eV per atom and 21.9 Å³ per atom, and is listed with 20 atoms in its primitive cell. On its own mesh of k-points, that structure's gap is 2.3 eV in r²SCAN+U (a full calculation may find another magnetic order, and a gap that differs by about 1 eV).", "The magnetic order is undecided, since the lowest states are too close to rank with confidence.", "The gap depends on the order: in r²SCAN+U and on the same k-points, another state, with opposed spins and no net moment, has a gap that is 0.06 eV wider.", "Occupations of the f shells' natural orbitals, out of 1 for each spin, with U = 1 eV on Pu: Pu, majority 1.00, 0.99 × 4, 0.06, 0.05 and minority 0.05, 0.04, 0.03, 0.02 × 3, 0.00. These 5f orbitals are found without spin–orbit coupling, which would mix them, so the real states are combinations of them.", "The electrons with a U may settle in several states, and this is the lowest that a search found in this cell.", "The band gap is direct, at Γ. Both edges of the gap belong to the majority spin. The valence bands are as high at the zone-boundary point k = (0, 0, 0.5), to within 0.01 eV. Here k is in the reciprocal axes of the conventional cell."]}, "run_times": {"relaxation_and_ground_state": ["The learned potential PET-OMat, first guess at the structure, which DFT may not use (10 atoms): 9 s on 4 vCPUs (Intel Xeon).", "r²SCAN+U single point, 12 runs (spin-polarised): from 24 s (20 atoms, 15 k-points, light settings) to 67 s (10 atoms, 48 k-points) on 4 vCPUs (Intel Xeon), summing to 8.0 min.", "r²SCAN+U single point, 3 runs (spin-polarised): from 30 s (20 atoms, 18 k-points, light settings) to 1.7 min (20 atoms, 96 k-points) on 16 vCPUs (Intel Xeon), summing to 3.3 min.", "r²SCAN+U search for the lowest filling of the orbitals, 2 runs (10 atoms, 16 k-points, spin-polarised, light settings): 40 to 56 s each on 4 vCPUs (Intel Xeon).", "r²SCAN+U relaxation (10 atoms, 48 k-points, spin-polarised, 7 steps): 94 s on 16 vCPUs (Intel Xeon).", "r²SCAN+U single point with band energies, 2 runs (10 atoms, 192 k-points, spin-polarised): 24 s (bands at 10 k-points) and 28 s (bands at 69 k-points) on 16 vCPUs (AMD EPYC).", "r²SCAN+U single point with band energies (10 atoms, 3×3×3 k-mesh, bands at 14 k-points, spin-polarised): 42 s on 4 vCPUs (Intel Xeon).", "r²SCAN+U+SOC single point with band energies, 2 runs (10 atoms, 3×3×3 k-mesh): 54 s (bands at 14 k-points) and 4.5 min (with a search for the band edges over many further k-points) on 16 vCPUs (Intel Xeon).", "Together these used 3.7 vCPU-hours."]}}